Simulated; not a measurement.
{"formula": "WNi4Pt3", "space_group": "C2/m", "property": "magnetic moments under pressure", "method": {"name": "r²SCAN, from cells of slightly less and more volume with the shape and atoms relaxed, at 0 K", "program": "dft", "known_error": "In our tests of r²SCAN on three strongly magnetic metals, the net moment's fall with pressure was within 12% of the measured one in two of them, but three times too small in YFe₂, and in 29 crystals whose d ln m/d ln V was 1 or more, another meta-GGA found no magnetic order in half, and typically differed by a factor of two in the rest."}, "notes": ["The values leave out spin–orbit coupling."], "caution": "The crystal's structure or ground state is in some doubt; see the notes after the results.", "structure": {"cell": {"a": 8.156, "b": 3.771, "c": 7.614, "beta": 117.83}, "sites": [["W", "2a", 0, 0, 0], ["Ni", "4i", 0.2489, 0, 0.8786], ["Ni", "4i", 0.2524, 0, 0.3692], ["Pt", "2c", 0, 0, 0.5], ["Pt", "4i", 0.4964, 0, 0.7571]], "relaxed_in": "r²SCAN", "starting_structure": "a calculated one from the Alexandria database"}, "values": {"log_moment_slope_with_log_volume": 6.45, "hydrostatic_bulk_modulus_GPa": 252}, "ground_state": {"method": "r²SCAN", "program": "dft", "energy_above_hull_meV_per_atom": 44, "magnetic_order": "antiferromagnetic", "kind_of_order_is_decided_in_this_method": false}, "notes_on_the_results": {"notes": ["With 2% less and more volume (steps of 0.02 in ln V), and the shape and atoms relaxed, in the same magnetic order, the pressure changes by +5.31 and −4.78 GPa, which is a bulk modulus of 252 GPa. Each 1% of volume changes a by 0.44%, b by 0.24% and c by 0.28%, and the angles too.", "The integral of the spin density's size, which is 0.17 μB per atom, changes by −12.90% when squeezed and by +12.92% when stretched, so d ln m/d ln V is 6.45.", "The remaining notes are on the crystal's structure and ground state.", "The magnetic order is undecided, since the lowest states are too close to rank with confidence. DFT often gives a metal weak moments that the real one lacks, so this one's may not be real."]}, "run_times": {"this_property": ["r²SCAN relaxation in a fixed cell, 9 runs (16 atoms, 432 k-points, spin-polarised): from 85 s (3 steps) to 2.3 min (4 steps) on 16 vCPUs (AMD EPYC), summing to 16 min."]}}